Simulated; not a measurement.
{"formula": "Sc3CoRh2", "space_group": "P-3m1", "property": "relaxed structure and formation energy", "method": {"name": "r²SCAN", "program": "dft", "known_error": "On magnetic metals in our tests, it missed measured formation enthalpies by 0.08 eV per atom and volumes by 2% on average. Its competing phases and elements may have used any of our builds. Put on one zero, their energies agreed within 0.13 meV per atom in nine of ten, but about one magnetic run in fifty ended in another state."}, "notes": ["A learned potential took the relaxation's first steps, and DFT finished it. No distortion of lower symmetry was looked for, except any that an order of spins or orbitals brings, so the crystal may be unstable against one.", "The hull is built from a list of measured and predicted phases of these elements, in the same method. Most of those were relaxed by a learned potential and then loosely by DFT, which in a few left the potential's cell as it was.", "In our tests the cohesive energies of 22 transition metals missed by 0.4 eV per atom on average, and a compound carries its elements' errors in proportion.", "The states at the Fermi level are averaged over about 0.1 eV.", "A label such as Sc1 counts that element's sites, in the structure's order.", "The formation energy is relative to hcp Sc (ferromagnetic in r²SCAN, unlike the real metal; the moments lower that metal by about 40 meV per Sc atom), ferromagnetic fcc Co (lower in r²SCAN than its usual form) and fcc Rh.", "r²SCAN puts the magnetic metals Cr, Fe and Co too low in energy beside many of their compounds, so one that has been made can seem unstable, most of all where that element is among its competing phases. In our tests, the formation energies of CoSb, Co₂P, Zr₂Co, HfCo₂, FeGe, FeSi and Cr₃Si lay about 0.1 to 0.2 eV per atom above measured ones, but those of Pt's alloys with Cr or Fe (CrPt₃, FePt, FePt₃ and Fe₃Pt) lay about as far below.", "r²SCAN can give a metal moments that are too large, or that the real one lacks, and can choose the wrong order."], "values": {"formation_energy_eV_per_atom": -0.811, "energy_above_hull_meV_per_atom": 7, "cohesive_energy_eV_per_atom": 5.43, "band_gap_eV": 0.0, "states_at_fermi_level_per_eV_per_atom": 0.28, "unenhanced_sommerfeld_coefficient_mJ_per_K2_per_mol_of_atoms": 0.67, "density_g_per_cm3": 6.79, "volume_Å3_per_atom": 16.29, "magnetic_order": "antiferromagnetic", "kind_of_order_is_decided_in_this_method": true, "net_moment_μB_per_formula_unit": 0.0, "dimensions_of_bonding": 3, "is_polar": false, "nearest_neighbours_Å": {"Sc–Co": 2.74, "Sc–Rh": 2.74}, "neighbours": {"Sc1": "5 Rh (1 at 2.74, 3 at 2.77 and 1 at 2.80 Å), 3 Co at 2.75 Å and 6 Sc (3 at 3.18 and 3 at 3.20 Å)", "Sc2": "4 Rh (3 at 2.76 and 1 at 2.77 Å), 4 Co (1 at 2.76 and 3 at 2.77 Å) and 6 Sc at 3.18 Å", "Sc3": "1 Co at 2.74 Å, 7 Rh (3 at 2.76, 3 at 2.77 and 1 at 2.80 Å) and 6 Sc (3 at 3.20 and 3 at 3.22 Å)", "Co": "8 Sc at 2.74 to 2.77 Å and 6 Rh (3 at 3.19 and 3 at 3.20 Å)", "Rh1": "8 Sc (2 at 2.74 and 6 at 2.76 Å) and 6 Co at 3.20 Å", "Rh2": "8 Sc (6 at 2.77 and 2 at 2.80 Å) and 6 Rh at 3.20 Å", "Rh3": "8 Sc (3 at 2.76, 4 at 2.77 and 1 at 2.80 Å), 3 Co at 3.19 Å and 3 Rh at 3.20 Å"}, "lowest_mixture_of_other_formulas": [{"formula": "Sc2CoRh", "space_group": "P4/mmm", "share_of_atoms": 0.667, "formation_energy_eV_per_atom": -0.689, "structure_is_from": "Alexandria"}, {"formula": "ScRh", "space_group": "Pm-3m", "share_of_atoms": 0.333, "formation_energy_eV_per_atom": -1.075, "structure_is_from": "the Materials Project"}], "energy_above_that_mixture_meV_per_atom": 7}, "structure": {"cell": {"a": 4.514, "c": 11.076}, "sites": [["Sc", "2c", 0, 0, 0.2474], ["Sc", "2d", "1/3", "2/3", 0.0825], ["Sc", "2d", "1/3", "2/3", 0.5854], ["Co", "2d", "1/3", "2/3", 0.833], ["Rh", "1a", 0, 0, 0], ["Rh", "1b", 0, 0, 0.5], ["Rh", "2d", "1/3", "2/3", 0.3324]], "relaxed_in": "r²SCAN", "before_relaxation": {"source": "a calculated one from the Alexandria database", "space_group": "P-3m1", "cell": {"a": 4.525, "c": 11.054}, "sites": [["Sc", "2c", 0, 0, 0.2458], ["Sc", "2d", "1/3", "2/3", 0.0824], ["Sc", "2d", "1/3", "2/3", 0.5872], ["Co", "2d", "1/3", "2/3", 0.8341], ["Rh", "1a", 0, 0, 0], ["Rh", "1b", 0, 0, 0.5], ["Rh", "2d", "1/3", "2/3", 0.3317]]}}, "notes_on_the_results": {"notes": ["Another structure of this formula, one from Alexandria in space group P4/mmm, lies 7 meV per atom below the crystal. That structure has a formation energy of −0.818 eV per atom and 16.2 Å³ per atom, and is listed with 6 atoms in its primitive cell. On its own mesh of k-points, that structure's gap is zero in r²SCAN.", "Its electrons could fill whole bands, but these overlap the next by at least 1.06 eV."]}, "run_times": {"relaxation_and_ground_state": ["The learned potential PET-OMat, first guess at the structure, which DFT may not use (12 atoms): 9 s on 4 vCPUs (AMD EPYC).", "r²SCAN single point, 5 runs (12 atoms): from 14 s (50 k-points, spin-polarised) to 46 s (243 k-points, spin-polarised, light settings) on 4 vCPUs (Intel Xeon), summing to 2.3 min.", "r²SCAN single point, 9 runs (spin-polarised): from 20 s (24 atoms, 144 k-points, light settings) to 1.8 min (24 atoms, 240 k-points) on 16 vCPUs (Intel Xeon), summing to 6.8 min.", "r²SCAN relaxation, 2 runs (spin-polarised): 19 s (12 atoms, 243 k-points, 5 steps) and 51 s (24 atoms, 240 k-points, 4 steps) on 16 vCPUs.", "r²SCAN single point with band energies (24 atoms, 240 k-points, bands at 178 k-points, spin-polarised): 2.1 min on 16 vCPUs (Intel Xeon).", "Together these used 2.9 vCPU-hours."]}}